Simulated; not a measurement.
{"formula": "MnRuGe4", "space_group": "I4/mcm", "property": "magnetic ground state among collinear orders", "method": {"name": "r²SCAN", "program": "dft", "known_error": "On metals of V to Ni other than oxides and halides in our tests, it told rightly whether a magnet has a net moment or is an antiferromagnet in 82 of 96, made strong magnets' net moments 14% too large on average, and gave moments to 13 of 22 that have no magnetic order. Its competing phases and elements may have used any of our builds. Put on one zero, their energies agreed within 0.13 meV per atom in nine of ten, but about one magnetic run in fifty ended in another state."}, "notes": ["The moments are spins alone, and a site's is that within a sphere whose radius is about 0.4 of its atom's shortest bond.", "Plain r²SCAN's moments in the antiferromagnetic metals that we tested were about right where the measured ones are large, but 1 to 2 μB too high where those are about 2 μB or less. Plain r²SCAN also gives moments, small or large, to many metals that have no magnetic order."], "caution": "Some of these results are doubtful; see the notes after them.", "structure": {"cell": {"a": 6.093, "c": 10.413}, "sites": [["Mn", "4c", 0, 0, 0], ["Ru", "4a", 0, 0, 0.25], ["Ge", "16l", 0.1481, 0.6481, 0.1355]], "relaxed_in": "r²SCAN", "starting_structure": "a calculated one from the Alexandria database"}, "values": {"magnetic_order": "antiferromagnetic", "kind_of_order_is_decided_in_this_method": true, "net_moment_μB_per_formula_unit": 0.0, "site_moments_μB": {"Mn": [3.78, -3.78]}, "list_of_orders": [{"order": "the ground state's order (spins opposed in all of the Mn–Mn pairs at 4.31 Å and all at 5.26 Å)", "energy_meV_per_magnetic_atom": -169}, {"order": "spins opposed in all of the Mn–Mn pairs at 4.31 Å and none at 5.26 Å", "energy_meV_per_magnetic_atom": -152}, {"order": "spins opposed in half of the Mn–Mn pairs at 4.31 Å and none at 5.26 Å", "energy_meV_per_magnetic_atom": -111}, {"order": "spins opposed in half of the Mn–Mn pairs at 4.31 Å and half at 5.26 Å", "energy_meV_per_magnetic_atom": -83}, {"order": "parallel spins", "energy_meV_per_magnetic_atom": 0}]}, "ground_state": {"method": "r²SCAN", "program": "dft", "energy_above_hull_meV_per_atom": 59}, "notes_on_the_results": {"notes": ["By their coarse meshes of k-points, the list's energies can be several meV off.", "Spins are opposed in all of the Mn–Mn pairs at 4.31 Å and in all at 5.21 Å. The spins form alternating (101) layers, 2.6 Å apart.", "This is the lowest state found from eight collinear starts. The list's distances and energies, per Mn, are from rougher runs with fewer k-points, on the structure relaxed from parallel spins. With the two compared states relaxed and with the full k-points, this state lies 180 meV per Mn below parallel spins. The list leaves out further states, from −78 up."]}}